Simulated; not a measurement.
{"formula": "Tl2Te", "space_group": "C2/c", "property": "a calculation that gave no result", "of": "relaxed structure and ground state", "method": {"name": "r²SCAN", "program": "ABINIT 10.8.3", "in_general": "The crystal is relaxed with density functional theory in ABINIT, a plane-wave PAW code, using r²SCAN, a meta-GGA functional, with spin. DFT starts from a learned potential's guess (PET-MAD or PET-OMat) where that lies near the starting structure, and from the starting structure too where the guess goes far. A few collinear magnetic orders are tried wherever a moment survives, and the relaxation keeps the starting symmetry unless such an order lowers it. All this is at 0 K, for perfectly ordered crystals, without zero-point energy, spin–orbit coupling, a Hubbard U or long-range dispersion forces. ABINIT's PAW files are the JTH set, which was made with PBE."}, "notes": ["Its times may leave out other runs that it had begun."], "structure": {"relaxed_in": null, "starting_structure": "a measured one from the Crystallography Open Database", "before_relaxation": {"space_group": "C2/c", "cell": {"a": 15.662, "b": 8.987, "c": 31.196, "beta": 100.76}, "sites": [["Tl", "8f", 0.0086, 0.2388, 0.1425], ["Tl", "8f", 0.0395, 0.2594, 0.8078], ["Tl", "8f", 0.083, 0.0902, 0.5849], ["Tl", "8f", 0.083, 0.4103, 0.9298], ["Tl", "8f", 0.1055, 0.4425, 0.2383], ["Tl", "8f", 0.1348, 0.4749, 0.036], ["Tl", "8f", 0.1456, 0.0757, 0.0003], ["Tl", "8f", 0.1486, 0.0452, 0.695], ["Tl", "8f", 0.195, 0.0964, 0.3124], ["Tl", "8f", 0.2144, 0.2439, 0.4379], ["Tl", "8f", 0.2205, 0.2372, 0.1204], ["Te", "4e", 0, 0.0988, 0.25], ["Te", "8f", 0.0317, 0.2437, 0.4825], ["Te", "8f", 0.1048, 0.41, 0.6284], ["Te", "8f", 0.1131, 0.0634, 0.895], ["Te", "8f", 0.1584, 0.434, 0.3511], ["Te", "8f", 0.2307, 0.2498, 0.774]]}}, "notes_on_the_results": {"notes": ["The electrons did not reach self-consistency."]}, "run_times": {"this_calculation": ["The learned potential PET-MAD, first guess at the structure, which DFT may not use (66 atoms): 12 s on 4 vCPUs (Intel Xeon).", "ABINIT, r²SCAN single point, 2 runs (66 atoms, 4 k-points, spin-polarised, light settings): 3.4 to 3.5 h each on 16 vCPUs (AMD EPYC).", "The learned potential PET-OMat, finite-difference Hessian to precondition DFT's relaxation, 2 runs (66 atoms): 25 to 26 s each on 4 vCPUs (Intel Xeon).", "ABINIT, r²SCAN relaxation, with its SCF unconverged, 4 runs (66 atoms): from 1.8 h (4 k-points) to 4.2 h (9 k-points) on 32 vCPUs, summing to 12 h.", "ABINIT, check of an input that wasn't run, unfinished, 2 runs: 2 s each on 16 vCPUs.", "Together these used 483 vCPU-hours."]}}